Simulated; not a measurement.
{"formula": "Ti2TaZnC", "space_group": "P4/mmm", "property": "plasma frequency and Fermi velocity", "method": {"name": "r²SCAN", "program": "The DFT code and BoltzTraP2 26.3.1", "known_error": "In our tests on 28 metals, its plasma frequencies missed the measured ones by 13% in the median and were mostly too high, most of all in the magnets Fe and FeSn, at 1.7 and 2.6 times the measured."}, "notes": ["BoltzTraP2 interpolated the bands from 252 irreducible k-points. The sums over the Fermi surface are at 300 K, without spin–orbit coupling. The plasma frequency is Drude's, unscreened. All electrons are taken to have one mean free path λ, which isn't calculated. Correlations that make electrons heavier are left out."], "values": {"plasma_frequency_eV": 3.17, "rms_fermi_velocity_1e5_m_per_s": 2.88, "resistivity_times_mean_free_path_1e-16_ohm_m2": 14.8, "lowest_plasma_frequency_eV": 3.02, "highest_plasma_frequency_eV": 3.46, "resistivity_times_mean_free_path_along_best_axis_1e-16_ohm_m2": 13.2, "resistivity_times_mean_free_path_along_worst_axis_1e-16_ohm_m2": 15.7}, "structure": {"cell": {"a": 4.14, "c": 4.252}, "sites": [["Ti", "2e", 0, 0.5, 0.5], ["Ta", "1a", 0, 0, 0], ["Zn", "1c", 0.5, 0.5, 0], ["C", "1b", 0, 0, 0.5]], "relaxed_in": "r²SCAN", "starting_structure": "a calculated one from the Alexandria database"}, "ground_state": {"method": "r²SCAN", "program": "dft", "energy_above_hull_meV_per_atom": 122, "magnetic_order": "none"}, "notes_on_the_results": {"notes": ["The plasma frequency is 3.02 eV in the ab plane and 3.46 along c, with a root mean square of 3.17. On their own k-mesh, these sums have 0.68 states per eV and atom at the Fermi level.", "The resistivity times λ is 15.7 × 10⁻¹⁶ Ω m² in the ab plane and 13.2 along c, with a harmonic mean of 14.8."]}, "run_times": {"this_property": ["r²SCAN single point with band energies, 3 runs (5 atoms, 588 k-points): from 8 s (bands at 105 k-points) to 10 s (bands at 320 k-points) on 4 vCPUs (AMD EPYC), summing to 28 s.", "BoltzTraP2, band interpolation and Boltzmann transport, 2 runs (5 atoms, 4 bands): 3 s (105 irreducible k-points) and 3 s (252 irreducible k-points) on 4 vCPUs (Intel Xeon).", "Together these used 2.3 vCPU-minutes."]}}